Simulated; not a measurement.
{"formula": "Ca2Ge", "space_group": "Fm-3m", "property": "band gap under pressure", "method": {"name": "r²SCAN, from cells of slightly less and more volume with the shape and atoms relaxed, at 0 K", "program": "dft", "known_error": "In our tests of r²SCAN on nine mostly stiff crystals without moments, the gap's dE/d ln V was on average 1.0 eV from the measured one and its dE/dP 7 meV per GPa, though a soft crystal's error per GPa can be many times that."}, "caution": "Some of these results are doubtful; see the notes after them.", "values": {"gap_slope_with_pressure_meV_per_GPa": -25.5, "gap_slope_with_log_volume_eV": 0.97, "least_direct_gap_slope_with_log_volume_eV": 1.21, "hydrostatic_bulk_modulus_GPa": 38.2}, "structure": {"cell": {"a": 7.172}, "sites": [["Ca", "8c", 0.25, 0.25, 0.25], ["Ge", "4a", 0, 0, 0]], "relaxed_in": "r²SCAN", "starting_structure": "a calculated one from the Materials Project"}, "ground_state": {"method": "r²SCAN", "program": "dft", "energy_above_hull_meV_per_atom": 0, "band_gap_eV": 0.82, "magnetic_order": "none"}, "notes_on_the_results": {"notes": ["With 2% less and more volume (steps of 0.02 in ln V), and the shape and atoms relaxed, the pressure changes by +0.79 and −0.73 GPa, which is a bulk modulus of 38.2 GPa.", "The r²SCAN gap changes by −20 meV when squeezed and by +18 meV when stretched, so dE/d ln V is 0.97 eV and dE/dP is −25.5 meV per GPa.", "The least direct gap changes by −25 meV when squeezed and by +24 meV when stretched, so its dE/d ln V is 1.21 eV and its dE/dP is −31.8 meV per GPa.", "A slope of under 1 eV in the volume is within the method's error, so even its sign is unsure.", "The remaining notes are on the crystal's structure and ground state.", "At its size, the gap in r²SCAN is typically 20 to 40% too narrow, by our tests, and can be under half the real one."]}, "run_times": {"this_property": ["r²SCAN relaxation in a fixed cell, 3 runs (3 atoms, 432 k-points, 1 step): 5 to 6 s each on 4 vCPUs (AMD EPYC), summing to 17 s.", "r²SCAN single point with band energies, 3 runs (3 atoms, 6×6×6 k-mesh, bands at 22 k-points): 8 s each on 4 vCPUs (AMD EPYC), summing to 24 s.", "Together these used 2.7 vCPU-minutes."]}}